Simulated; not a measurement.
{"series": "recombinative desorption, as the site changes (reaction: H* + H* → H₂(g); crystal: InN; face: (10-10); cover of the other sites: none)", "what_changes": "the site", "about": "These values are gathered from the members' own records, and the series may have further members that aren't given here. A pair of members is compared in the methods that have both. The methods disagree on it if two put it in opposite orders, each by more than any stated margin, and it's otherwise too close to tell if one is within that margin. Signs are counted likewise. A percentage is null where the mean size is within the margin. Agreement between methods doesn't show that they're right.", "quantities": [{"quantity": "the barrier from the lowest earlier minimum on the surface to the saddle, in eV", "methods_and_checks": ["Plane-wave PAW DFT on slabs in the DFT code, with no zero-point terms. A learned potential proposed the structures, r²SCAN+rVV10 converged them, and any other method is a single point on those. This sort of step missed our check against measurements. Against 6 measured barriers to the desorption of H₂ from Si, Ge and diamond, and of HCl and HBr from Ge, with zero-point terms added and the lowest of our mechanisms for each, r²SCAN+rVV10 was off by 0.33 eV on average (15% of their mean size), and too high in 4. On the same structures the error was 0.34 eV (15%) in HSE06-D3(BJ), 0.43 eV (19%) in rev-vdW-DF2, 0.49 eV (21%) in RPBE. Of 8 differences over 0.3 eV between those cases, r²SCAN+rVV10 had the right sign in 8, and was off by 0.63 eV (39%) on average. Most of the references rest on desorption peaks with an assumed prefactor, and are uncertain by about 15%. The largest misses, on diamond, are each for one mechanism. RPBE has no dispersion term, so can put a state that dispersion binds, as it does a large adsorbed molecule, far too high. The methods' agreement is therefore also counted without it."], "members": [{"member": "at two bonded surface atoms (In–H and N–H)", "r²SCAN+rVV10": 2.44, "HSE06-D3(BJ)": 2.53, "rev-vdW-DF2": 2.33, "RPBE": 2.35}, {"member": "at two top atoms that face each other across a trough (In–H and N–H)", "r²SCAN+rVV10": 1.53, "HSE06-D3(BJ)": 1.62, "rev-vdW-DF2": 1.42, "RPBE": 1.48}], "agreement": {"margin": 0.03, "all methods but RPBE": {"on_each_member's_sign": {"agree": 2, "disagree": 0}, "on_each_pair's_order": {"agree": 1, "disagree": 0}}, "all methods": {"on_each_member's_sign": {"agree": 2, "disagree": 0}, "on_each_pair's_order": {"agree": 1, "disagree": 0}}, "HSE06-D3(BJ) against r²SCAN+rVV10": {"on_each_member's_sign": {"agree": 2, "disagree": 0}, "on_each_pair's_order": {"agree": 1, "disagree": 0}, "mean_difference": 0.09, "mean_absolute_difference_as_percent_of_the_mean_size": 4.5, "mean_absolute_difference_in_changes_between_members_as_percent_of_their_mean_size": 0.0}, "rev-vdW-DF2 against r²SCAN+rVV10": {"on_each_member's_sign": {"agree": 2, "disagree": 0}, "on_each_pair's_order": {"agree": 1, "disagree": 0}, "mean_difference": -0.11, "mean_absolute_difference_as_percent_of_the_mean_size": 5.5, "mean_absolute_difference_in_changes_between_members_as_percent_of_their_mean_size": 0.0}, "RPBE against r²SCAN+rVV10": {"on_each_member's_sign": {"agree": 2, "disagree": 0}, "on_each_pair's_order": {"agree": 1, "disagree": 0}, "mean_difference": -0.07, "mean_absolute_difference_as_percent_of_the_mean_size": 3.5, "mean_absolute_difference_in_changes_between_members_as_percent_of_their_mean_size": 4.4}}}, {"quantity": "the largest rise on the whole way from the reactants to the products, any desorption included, in eV", "methods_and_checks": ["Plane-wave PAW DFT on slabs in the DFT code, with no zero-point terms. A learned potential proposed the structures, r²SCAN+rVV10 converged them, and any other method is a single point on those. This sort of step missed our check against measurements. Against 6 measured barriers to the desorption of H₂ from Si, Ge and diamond, and of HCl and HBr from Ge, with zero-point terms added and the lowest of our mechanisms for each, r²SCAN+rVV10 was off by 0.33 eV on average (15% of their mean size), and too high in 4. On the same structures the error was 0.34 eV (15%) in HSE06-D3(BJ), 0.43 eV (19%) in rev-vdW-DF2, 0.49 eV (21%) in RPBE. Of 8 differences over 0.3 eV between those cases, r²SCAN+rVV10 had the right sign in 8, and was off by 0.63 eV (39%) on average. Most of the references rest on desorption peaks with an assumed prefactor, and are uncertain by about 15%. The largest misses, on diamond, are each for one mechanism. RPBE has no dispersion term, so can put a state that dispersion binds, as it does a large adsorbed molecule, far too high. The methods' agreement is therefore also counted without it."], "members": [{"member": "at two bonded surface atoms (In–H and N–H)", "r²SCAN+rVV10": 2.44, "HSE06-D3(BJ)": 2.53, "rev-vdW-DF2": 2.33, "RPBE": 2.35}, {"member": "at two top atoms that face each other across a trough (In–H and N–H)", "r²SCAN+rVV10": 1.63, "HSE06-D3(BJ)": 1.73, "rev-vdW-DF2": 1.44, "RPBE": 1.48}], "agreement": {"margin": 0.03, "all methods but RPBE": {"on_each_member's_sign": {"agree": 2, "disagree": 0}, "on_each_pair's_order": {"agree": 1, "disagree": 0}}, "all methods": {"on_each_member's_sign": {"agree": 2, "disagree": 0}, "on_each_pair's_order": {"agree": 1, "disagree": 0}}, "HSE06-D3(BJ) against r²SCAN+rVV10": {"on_each_member's_sign": {"agree": 2, "disagree": 0}, "on_each_pair's_order": {"agree": 1, "disagree": 0}, "mean_difference": 0.095, "mean_absolute_difference_as_percent_of_the_mean_size": 4.7, "mean_absolute_difference_in_changes_between_members_as_percent_of_their_mean_size": 1.2}, "rev-vdW-DF2 against r²SCAN+rVV10": {"on_each_member's_sign": {"agree": 2, "disagree": 0}, "on_each_pair's_order": {"agree": 1, "disagree": 0}, "mean_difference": -0.15, "mean_absolute_difference_as_percent_of_the_mean_size": 7.4, "mean_absolute_difference_in_changes_between_members_as_percent_of_their_mean_size": 9.9}, "RPBE against r²SCAN+rVV10": {"on_each_member's_sign": {"agree": 2, "disagree": 0}, "on_each_pair's_order": {"agree": 1, "disagree": 0}, "mean_difference": -0.12, "mean_absolute_difference_as_percent_of_the_mean_size": 5.9, "mean_absolute_difference_in_changes_between_members_as_percent_of_their_mean_size": 7.4}}}, {"quantity": "the reaction energy, in eV", "methods_and_checks": ["Plane-wave PAW DFT on slabs in the DFT code, with no zero-point terms. A learned potential proposed the structures, r²SCAN+rVV10 converged them, and any other method is a single point on those. This sort of step missed our check against measurements. Against 6 measured barriers to the desorption of H₂ from Si, Ge and diamond, and of HCl and HBr from Ge, with zero-point terms added and the lowest of our mechanisms for each, r²SCAN+rVV10 was off by 0.33 eV on average (15% of their mean size), and too high in 4. On the same structures the error was 0.34 eV (15%) in HSE06-D3(BJ), 0.43 eV (19%) in rev-vdW-DF2, 0.49 eV (21%) in RPBE. Of 8 differences over 0.3 eV between those cases, r²SCAN+rVV10 had the right sign in 8, and was off by 0.63 eV (39%) on average. Most of the references rest on desorption peaks with an assumed prefactor, and are uncertain by about 15%. The largest misses, on diamond, are each for one mechanism. RPBE has no dispersion term, so can put a state that dispersion binds, as it does a large adsorbed molecule, far too high. The methods' agreement is therefore also counted without it."], "members": [{"member": "at two bonded surface atoms (In–H and N–H)", "r²SCAN+rVV10": 1.98, "HSE06-D3(BJ)": 2.11, "rev-vdW-DF2": 1.76, "RPBE": 1.62}, {"member": "at two top atoms that face each other across a trough (In–H and N–H)", "r²SCAN+rVV10": 1.63, "HSE06-D3(BJ)": 1.73, "rev-vdW-DF2": 1.44, "RPBE": 1.31}], "agreement": {"margin": 0.03, "all methods but RPBE": {"on_each_member's_sign": {"agree": 2, "disagree": 0}, "on_each_pair's_order": {"agree": 1, "disagree": 0}}, "all methods": {"on_each_member's_sign": {"agree": 2, "disagree": 0}, "on_each_pair's_order": {"agree": 1, "disagree": 0}}, "HSE06-D3(BJ) against r²SCAN+rVV10": {"on_each_member's_sign": {"agree": 2, "disagree": 0}, "on_each_pair's_order": {"agree": 1, "disagree": 0}, "mean_difference": 0.115, "mean_absolute_difference_as_percent_of_the_mean_size": 6.4, "mean_absolute_difference_in_changes_between_members_as_percent_of_their_mean_size": 8.6}, "rev-vdW-DF2 against r²SCAN+rVV10": {"on_each_member's_sign": {"agree": 2, "disagree": 0}, "on_each_pair's_order": {"agree": 1, "disagree": 0}, "mean_difference": -0.205, "mean_absolute_difference_as_percent_of_the_mean_size": 11.4, "mean_absolute_difference_in_changes_between_members_as_percent_of_their_mean_size": 8.6}, "RPBE against r²SCAN+rVV10": {"on_each_member's_sign": {"agree": 2, "disagree": 0}, "on_each_pair's_order": {"agree": 1, "disagree": 0}, "mean_difference": -0.34, "mean_absolute_difference_as_percent_of_the_mean_size": 18.8, "mean_absolute_difference_in_changes_between_members_as_percent_of_their_mean_size": 11.4}}}]}